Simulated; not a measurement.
{"formula": "Tl5BrCl4", "space_group": "R-3m", "property": "refractive index and optical absorption", "method": {"name": "r²SCAN+rVV10 by independent particles, moved to HSE06's gap, without excitons, local fields, phonons or spin–orbit coupling", "program": "dft", "known_error": "In our tests on 54 crystals with direct gaps over 1.2 eV, it missed the refractive index measured below the gap by 3% on average, while Abbe numbers were about a quarter too high, and absorption near the edge was often only half the measured."}, "notes": ["The onsets share the error of HSE06's gap. In our tests on ten halides of Tl or Pb, HSE06 without spin–orbit coupling missed the measured gap by 0.3 eV on average, either way.", "In our tests on five halides of Tl or Pb, HSE06's gap with the coupling was 0.4 to 1.0 eV narrower than the measured one.", "Coordinates of k are in the reciprocal axes of the conventional cell.", "The remaining notes are on the crystal's structure and ground state.", "Without spin–orbit coupling, the gap in r²SCAN+rVV10 of a halide of Tl or Pb is typically about 10% too narrow.", "With spin–orbit coupling a gap in r²SCAN+rVV10 is usually too narrow, so it needn't be nearer the real one than the gap without."], "caution": "Some of these results are doubtful; see the notes after them.", "structure": {"cell": {"a": 4.539, "c": 55.286}, "sites": [["Tl", "3a", 0, 0, 0], ["Tl", "6c", 0, 0, 0.2027], ["Tl", "6c", 0, 0, 0.3987], ["Br", "3b", 0, 0, 0.5], ["Cl", "6c", 0, 0, 0.098], ["Cl", "6c", 0, 0, 0.3007]], "relaxed_in": "r²SCAN+rVV10", "starting_structure": "a calculated one from the Alexandria database"}, "values": {"refractive_index_at_long_wavelengths": 2.12, "electronic_permittivity": 4.49, "refractive_index_at_589_nm": 2.22, "refractive_index_at_589_nm_by_polarisation": {"across c": 2.22, "along c": 2.23}, "birefringence_at_long_wavelengths": 0.002, "birefringence_at_589_nm": 0.003, "abbe_number": 13, "onset_of_direct_absorption_at_1_per_μm_eV": 2.96, "onset_above_band_gap_eV": 0.05, "onset_of_direct_absorption_at_10_per_μm_eV": 3.96, "direct_absorption_at_589_nm_per_μm": 0, "efficiency_of_an_ideal_solar_cell_0.5_μm_thick_by_direct_absorption_percent": 5.0}, "ground_state": {"method": "r²SCAN+rVV10", "program": "dft", "energy_above_hull_meV_per_atom": 38, "magnetic_order": "none"}, "notes_on_the_results": {"notes": ["Every transition is moved up by 0.48 eV, which makes the least direct gap 2.91 eV, as in HSE06. That is also its band gap.", "The transition across r²SCAN+rVV10's least direct gap, at the zone-boundary point k = (0, 0, 1.5), is allowed: its Kane energy 2|p|²/m is 1.58 eV, as a mean over polarisations (0.00 across c and 4.7 along c).", "The polarisations' onsets lie close together: their spread, from where one reaches 1 per μm to where all do, is 0.03 eV.", "Up to 10 eV, the mean ε₂, smoothed by 0.1 eV, has a peak of 8.9 at 6.1 eV.", "Sunlight (AM1.5G) offers 2.4 mA/cm² above the band gap of 2.91 eV, of which a film 500 nm thick on a mirror, with no reflection at its front, absorbs 2.1. With only the radiative loss of a perfect absorber with that gap, a film's efficiency would be 5.0%.", "Spin–orbit coupling, which is left out, narrows the least direct gap by 0.22 eV, and may move the onsets by as much. The Abbe number would be lower, with the edge so near to blue light.", "The remaining notes are on the crystal's structure and ground state.", "Another structure of this formula, one from the Materials Project in space group Cmmm, lies 34 meV per atom below the crystal."]}, "run_times": {"this_property": ["HSE06 single point with band energies (10 atoms, 25 k-points, bands at 5 k-points): 14 s on 16 vCPUs (Intel Xeon).", "r²SCAN+rVV10 single point with independent-particle optics (10 atoms, 64 k-points, 107 bands, k·p interpolation between the k-points): 44 s on 4 vCPUs (Intel Xeon).", "r²SCAN+rVV10 single point with independent-particle optics (10 atoms, 64 k-points, 1 k-point for the optics, 21 empty bands): 25 s on 4 vCPUs (Intel Xeon).", "Together these used 8.3 vCPU-minutes."]}}